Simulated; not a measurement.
{"formula": "In2O(PO4)", "space_group": "P-1", "property": "point defect", "of": {"defect": "P vacancy"}, "method": {"name": "HSE06 supercell at one k-point, with the atoms held where r²SCAN left them after a search in PBEsol, and corrected for its size", "program": "VASP 6.6.1, with our DFT code for the band gap and the permittivities, and pydefect 0.10.1 for the correction", "known_error": "This sort of defect wasn't checked systematically, but donors' levels deeper than 0.1 eV were 0.3 eV from measured ones on average, and anion vacancies' 0.5 eV."}, "notes": ["Charges from +3 to −3 were calculated, in a supercell of 80 atoms whose images lie 10.5 Å apart. There, at one mean-value k-point, away from Γ, VASP relaxed 24 defect structures with PBEsol, and then, with r²SCAN, the best at each charge that the defect held. A relaxation stops, often at its first step in the second functional, once it is predicted to gain under 4 meV more in the first or 8 meV in the second, and that gain is counted. One that runs out of steps may have up to 50 meV left. The size correction (after Kumagai and Oba) uses a static permittivity of 11.3 to 13.2 by axis.", "VASP then ran HSE06 on six of the defect's structures and on the perfect cell, with the atoms held. Those are the states that were stable in r²SCAN or might become so, and the hybrid hasn't tested any other charge. The valence-band top is the perfect cell's highest level, moved by r²SCAN's step from its k-point to the true top, and the gap of 3.3 eV is HSE06's by our DFT code.", "Only the nearest neighbours are listed, so longer bonds may be left out.", "The remaining notes are on the crystal's structure and ground state.", "The gap in r²SCAN is typically 20 to 30% too narrow, by our tests."], "caution": "Some of these results are doubtful; see the notes after them.", "values": {"host_band_gap_eV": 3.35, "stable_charges": null, "transition_levels": [{"charges": "+2/+1", "above_valence_band_eV": 0.26, "below_conduction_band_eV": 3.08}, {"charges": "+1/0", "above_valence_band_eV": 1.27, "below_conduction_band_eV": 2.08}, {"charges": "0/-3", "above_valence_band_eV": null, "below_conduction_band_eV": null}]}, "structure": {"cell": {"a": 5.259, "b": 6.368, "c": 6.832, "alpha": 107.64, "beta": 109.26, "gamma": 95.76}, "sites": [["In", "2i", 0.0693, 0.2878, 0.0127], ["In", "2i", 0.3332, 0.8689, 0.7297], ["P", "2i", 0.334, 0.3195, 0.6042], ["O", "2i", 0.1014, 0.3064, 0.3896], ["O", "2i", 0.2085, 0.1752, 0.7112], ["O", "2i", 0.2559, 0.9865, 0.0359], ["O", "2i", 0.4216, 0.7674, 0.4375], ["O", "2i", 0.4434, 0.5639, 0.7749]], "relaxed_in": "r²SCAN", "starting_structure": "a measured one from the Crystallography Open Database"}, "ground_state": {"method": "r²SCAN", "program": "our DFT code", "energy_above_hull_meV_per_atom": 0, "magnetic_order": "none"}, "notes_on_the_results": {"notes": ["The study in r²SCAN has these doubts. The closed shell at a charge of −1 came out unstable beside a stable open one, from whose structure it wasn't started. So a lower form or spin of it may have been missed, and its energy and levels aren't settled. A separate search, for the crystal's doping limits, found this defect lower, with a formation energy at the valence-band top of 19.66 eV at a charge of −5. So which charges are stable isn't settled, nor is any level or energy that this undercuts. The hybrid ran only on its structures, so a level beside a charge of −1 and −5 isn't settled here either.", "As the Fermi level rises through the gap, the defect's charge seems to go from +2 to +1, then 0, then −3. (+2/+1) lies 0.26 eV above the valence-band top and 3.08 eV below the conduction-band bottom. (+1/0) lies 1.27 eV above the valence-band top and 2.08 eV below the conduction-band bottom. (0/−3) isn't settled, and came out 2.19 eV above the valence-band top and 1.15 eV below the conduction-band bottom. It takes more than one electron at once (negative U), and there the charge −1 lies 1.24 eV higher and −2 lies 0.47 eV higher.", "Counting from the valence-band top, the study from r²SCAN's energies, in the same gap, has (+2/+1) at 0.26 eV; (+1/0) at 1.13 eV; (0/−3) at 2.19 eV. Not all of that study's levels are settled.", "At a charge of +1, one O atom nearby moves 2.2 Å, and then has 2 In at 1.96 to 2.00 Å, while one other O atom moves 1.9 Å. At a charge of 0, with one unpaired electron and 64% of the atoms' spin on two In and one O, one O atom nearby moves 2.2 Å, and then has 2 In at 1.97 to 2.00 Å, while one other O atom moves 2.0 Å. At a charge of +2, with one unpaired electron and 85% of the atoms' spin on one O, one O atom nearby moves 2.2 Å, and then has 2 In at 1.96 to 1.99 Å, while one other O atom moves 2.0 Å. At a charge of −3, one O atom nearby moves 2.4 Å away from the site, and then has 2 In at 1.97 Å.", "That near the valence-band top, and at so high a charge, (+2/+1) may not lie in the gap at all, given the error of the correction for the cell's size. Not every starting structure settled in the search for a distortion that traps an electron at a charge of +1, so a lower state at a charge of 0 may have been missed.", "In the study in r²SCAN, the last hole at a charge of +2 is bound hardly more deeply, if at all, than one that traps itself in the perfect crystal, which gains 0.92 eV with its self-interaction avoided. So it may belong or pass to the host, and that charge may not be stable. HSE06 often makes so wide a gap too narrow, by a few tenths of an eV or, in the widest, by over 2 eV, so levels may lie further from one edge or both than is given, and one just inside the true gap may be missed."]}, "run_times": {"this_property": ["Our DFT code, r²SCAN single point (16 atoms, 48 k-points): 12 s on 4 vCPUs (AMD EPYC).", "Our DFT code, HSE06 single point with band energies (16 atoms, 48 k-points, bands at 2 k-points): 2.2 min on 16 vCPUs (AMD EPYC).", "Our DFT code, r²SCAN single point with band energies (16 atoms, 120 k-points, bands at 4 k-points): 8 s on 16 vCPUs (AMD EPYC).", "Our DFT code, r²SCAN DFPT Γ-point phonons, permittivity and Born charges with their ground state (16 atoms, 80 k-points, further k-points of its own for the field's response): 50 s on 16 vCPUs (AMD EPYC).", "pydefect, finite-size charge corrections, 42 runs: 2 to 3 s each on 4 vCPUs, summing to 96 s.", "Its runs, timed or not, include those on the perfect crystal, and the semilocal search for the defect's structures."]}}